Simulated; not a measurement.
{"property": "adsorption energy", "adsorbate": "SiHMe3", "adsorbate_name": "trimethylsilane", "adsorbate_formula": "C3H10Si", "surface": "bare Mo(110)", "series": ["Adsorption of trimethylsilyl compounds, Me3SiX, on bare Mo(110), changing the group X", "Adsorption of SiHMe3 on the close-packed faces of bare metals, changing the metal", "Adsorption of SiHMe3 on the metals, nitrides and oxides that meet in selective deposition, changing the surface"], "definition": "The energy of the slab with one adsorbate, less those of the relaxed clean slab and the free adsorbate, so that a negative one means binding. It has no zero-point, thermal or spin–orbit term.", "method": "Plane-wave PAW DFT, with a dipole correction and Gaussian smearing of 0.2 eV, extrapolated to none. r²SCAN+rVV10 relaxed the slabs at a cutoff of 570 eV with a Γ-centred 3×3 mesh. rev-vdW-DF2 and vdW-DF2 each relaxed the lowest structure and its references again, with no search of its own (so a looser form may be lower in it) and with the slab scaled to its own lattice, at 510 eV (570 for vdW-DF2). The free adsorbate is in a box, at Γ with 0.01 eV of smearing, relaxed from a conformer that the learned potential OrbMol chose. The DFT code's cutoffs are the middle of a smooth edge, and its single points have its search for lower electronic states. The slab's runs have no spin.", "slab": "The slab was cut from the bulk crystal, with 4 atomic layers. The lowest 2 are held at the bulk's places. Its cell has 64 Mo, and one adsorbate on one side, which is 0.89 per nm².", "search": "The learned potential PET-MAD with D3 and another learned potential proposed poses from 240 starts and 48 further moves. DFT took a few steps in 15 trials, and went on to relax 5. The search was for the whole molecule, and didn't look for its reactions, whose products may lie much lower. Starts were put in contact, so a barrier may lie between the gas and a structure here.", "known_errors": "Against 16 measured energies of NH₃ and small organic molecules on Cu, Ag, Au and Pt, r²SCAN+rVV10 failed our check. It missed them by 0.22 eV on average (31% of their mean), always binding too strongly, and changes between like cases by 0.22 eV (42%). The other methods' errors in the energies were 11% in rev-vdW-DF2, 34% in vdW-DF2 and 55% in RPBE (4 cases). None of those adsorbates had Si. Against the RPA on its own structures, on Cu, Ru, Mo and TiN, r²SCAN+rVV10 bound molecules more strongly by 0.42 eV on average (44%, in 38 cases), and atoms and radicals by 0.45 eV (12%, in 17). rev-vdW-DF2 did so by 21% and 13%. In 70 random cases, two searches that were at least as thorough as this one differed by over 0.05 eV in five (by up to 1.2 eV, or about 50%), and in a sixth only one of them found a minimum with the molecule whole. So a lower structure is missed in a few per cent or more. In 25 cases, 1.3 to 2 times the area moved the energy by 0.02 eV on average (1%), and 0.19 at most. On ten metallic faces two more held layers moved CO's and O's energies by 0.06 eV on average (2%), and by 0.13 at most.", "adsorption_energy_eV": {"r²SCAN+rVV10": -0.55, "rev-vdW-DF2": -0.42, "vdW-DF2": -0.34}, "agreement": "The 3 functionals agree on the sign. They span 0.21 eV, or 38% of r²SCAN+rVV10's value.", "lower_product_from_another_start": {"about": "So in r²SCAN+rVV10 the whole adsorbate is at best metastable. The barrier to this wasn't calculated and may be high, and other products may lie lower.", "binding": "It is split into C3H9Si (bonded to the surface's Mo) and H (bonded to the surface's Mo). Within the adsorbate 1 Si–H bond opened.", "energy_from_the_same_zero_eV": {"r²SCAN+rVV10": -2.18, "rev-vdW-DF2": -1.9, "vdW-DF2": -0.8}}, "log10_of_the_desorption_rate_per_s": {"about": "Only an estimate, which takes the binding energy for the barrier. Its prefactor of 1e16 per second is assumed, and could be off by two or three powers of ten. Each 0.1 eV of error in the energy is about another, and r²SCAN+rVV10 mostly binds too strongly, so the true rate is probably higher, and may lie outside the range. A reaction may come first.", "150 °C": {"r²SCAN+rVV10": 9, "range_over_the_functionals": [9, 12]}, "300 °C": {"r²SCAN+rVV10": 11, "range_over_the_functionals": [11, 13]}}, "in_r²SCAN+rVV10": {"geometry": {"about": "A bond here is a distance within 0.4 Å of the sum of two covalent radii, or 0.3 Å with H, and a partial one within about 0.7 Å.", "binding": "Its H is near enough to the surface's Mo for a long or partial bond.", "bonds_to_the_surface": {"adsorbate H (which had bonds to 1 C) to surface Mo": {"ang": [2.31], "bond_index_ICOBI": [0.04]}}, "height_of_its_lowest_C_over_the_outermost_Mo_ang": 2.94, "its_most_changed_bonds_free_and_adsorbed_ang": {"C–H": [[1.093, 1.115], [1.093, 1.115], [1.092, 1.102], [1.092, 1.102]]}, "largest_move_in_the_slab_but_for_H_ang": {"Mo": 0.06}, "shortest_distance_to_its_periodic_images_ang": 7.18}, "parts_of_the_energy_eV": {"straining_the_slab": 0.06, "straining_the_adsorbate": 0.06, "joining_the_two_in_those_shapes": -0.67}, "rVV10's_term_within_the_whole_eV": -0.41, "bader_charges_e": {"net_on_the_adsorbate's_atoms": -0.09, "at_its_closest_bonds_before_and_after": {"adsorbate H (which had bonds to 1 C)": [0.0, -0.04], "surface Mo": [-0.07, 0.03]}}, "dipole_of_the_free_adsorbate_debye": 0.62, "work_function_clean_and_covered_eV": [4.74, 4.1], "d_band_centre_of_the_clean_site_from_the_fermi_level_eV": {"Mo": -0.22}, "other_relaxed_structures": [{"binding": "Its H is near enough to the surface's Mo for a long or partial bond.", "closest_bonds": ["adsorbate H (which had bonds to 1 C) to surface Mo, 2.23 Å"], "energy_from_the_same_zero_eV": -0.49}], "structure": {"about": "In Å, from the slab's nearest atom, with z along the outward normal.", "cell_ang": [[10.891, 0.0, 0.0], [-3.63, 10.268, 0.0], [0.0, 0.0, 28.0]], "adsorbate": ["Si -1.24 -1.06 3.94", "H -0.46 -1.61 5.09", "C -1.85 -2.49 2.88", "H -1.00 -3.00 2.39", "H -2.55 -2.05 2.13", "H -2.42 -3.24 3.42", "C -0.10 -0.01 2.88", "H 0.66 -0.64 2.39", "H 0.43 0.78 3.42", "H -0.74 0.50 2.13", "C -2.68 -0.04 4.53", "H -2.35 0.81 5.13", "H -3.24 0.35 3.67", "H -3.37 -0.63 5.13"], "nearest_atoms_of_the_slab": ["Mo 0.00 0.00 0.00", "Mo -1.83 -2.58 0.00", "Mo -0.92 2.58 -0.08", "Mo -4.57 -2.57 -0.08", "Mo -2.76 0.01 -0.09", "Mo 0.92 -2.59 -0.09", "Mo 2.73 0.00 -0.07", "Mo -0.91 -5.16 -0.07", "Mo 1.81 2.57 -0.06", "Mo -3.65 -5.15 -0.06"]}}, "as_the_other_functionals_relaxed_it": {"rev-vdW-DF2": {"lattice_longer_by_percent": 0.1, "distance_from_its_H_to_Mo_ang": 2.33}, "vdW-DF2": {"lattice_longer_by_percent": 2.7, "binding": "No atom of it is within bonding distance of the surface, and it has no ordinary hydrogen bond.", "distance_from_its_H_to_Mo_ang": 2.94}}, "orbital_levels_from_the_vacuum_eV": {"about": "An empty level within 1.2 eV of the vacuum is left out.", "r²SCAN+rVV10": {"free_adsorbate": {"highest_filled": -7.49}}}, "runs_below": "They are those on the slab with its adsorbate, and any that ran out of memory. The references' had like inputs, and are left out with their warnings. The first steps were stopped after six on purpose, which the DFT code can call a failure.", "run_times": ["relaxations with a learned potential, and not DFT (78 atoms): 20 s on one shared H100.", "search for poses with the learned potential PET-MAD-S 1.6.0 and D3 (78 atoms): 677 s on 16 vCPUs (AMD EPYC).", "r²SCAN+rVV10 first steps from several poses in the DFT code, 4 runs (78 atoms): 1,110 to 2,252 s each on 8 vCPUs (AMD EPYC, Intel Xeon).", "r²SCAN+rVV10 relaxation, 4 runs (78 atoms): 130 to 2,406 s each on 8 vCPUs (AMD EPYC).", "run in the DFT code that needed more memory, 2 runs: 310 to 365 s each on 8 vCPUs (AMD EPYC).", "r²SCAN+rVV10 single point (78 atoms): 289 s on 16 vCPUs (AMD EPYC).", "r²SCAN+rVV10 single point, 2 runs (78 atoms): 306 to 606 s each on 8 vCPUs (AMD EPYC).", "rev-vdW-DF2 relaxation, 2 runs (78 atoms): 347 to 476 s each on 8 vCPUs (AMD EPYC).", "rev-vdW-DF2 single point, 2 runs (78 atoms): 136 to 194 s each on 8 vCPUs (AMD EPYC, Intel Xeon).", "vdW-DF2 relaxation, 2 runs (78 atoms): 755 to 1,191 s each on 8 vCPUs (AMD EPYC, Intel Xeon).", "vdW-DF2 single point, 2 runs (78 atoms): 64 to 143 s each on 16 vCPUs (AMD EPYC, Intel Xeon)."]}